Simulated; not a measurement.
{"formula": "Sr4Sn2N", "space_group": "I4_1/amd", "property": "relaxed structure and formation energy", "method": {"name": "r²SCAN", "program": "dft", "known_error": "On alloys and other crystals with few anions or none in our tests, it missed measured formation enthalpies by 0.05 eV per atom and volumes by 1.5% on average. Its competing phases and elements may have used any of our builds. Put on one zero, their energies agreed within 0.13 meV per atom in nine of ten, but about one magnetic run in fifty ended in another state."}, "notes": ["A learned potential took the relaxation's first steps, and DFT finished it. No distortion of lower symmetry was looked for, except any that an order of spins or orbitals brings, so the crystal may be unstable against one.", "The values with spin–orbit coupling rest on a further run, with no atom moved and the spins started along c. All the others leave it out.", "The hull is built from a list of measured and predicted phases of these elements, in the same method. Most of those were relaxed by a learned potential and then loosely by DFT, which in a few left the potential's cell as it was.", "The states at the Fermi level are averaged over about 0.1 eV.", "A label such as Sr1 counts that element's sites, in the structure's order.", "The formation energy is relative to fcc Sr (ferromagnetic in r²SCAN, unlike the real metal; the moments lower that metal by about 8 meV per Sr atom), grey Sn and N₂ molecules.", "Our list of phases has no other structure of this formula, so none was compared."], "caution": "Some of these results are doubtful; see the notes after them.", "structure": {"origin_choice": 2, "cell": {"a": 5.228, "c": 30.198}, "sites": [["Sr", "8e", 0, 0.25, 0.1238], ["Sr", "8e", 0, 0.25, 0.7916], ["Sn", "8e", 0, 0.25, 0.2878], ["N", "4a", 0, 0.75, 0.125]], "relaxed_in": "r²SCAN", "before_relaxation": {"source": "a calculated one, made by putting other elements into a structure from the Materials Project or the Crystallography Open Database and relaxing it with the learned potential PET-OMat", "space_group": "I4_1/amd", "origin_choice": 2, "cell": {"a": 5.252, "c": 30.637}, "sites": [["Sr", "8e", 0, 0.25, 0.1219], ["Sr", "8e", 0, 0.25, 0.792], ["Sn", "8e", 0, 0.25, 0.2863], ["N", "4a", 0, 0.75, 0.125]]}}, "values": {"formation_energy_eV_per_atom": -0.728, "energy_above_hull_meV_per_atom": 81, "cohesive_energy_eV_per_atom": 3.37, "band_gap_eV": 0.0, "states_at_fermi_level_per_eV_per_atom": 0.36, "unenhanced_sommerfeld_coefficient_mJ_per_K2_per_mol_of_atoms": 0.84, "density_g_per_cm3": 4.84, "volume_Å3_per_atom": 29.48, "magnetic_order": "ferromagnetic", "kind_of_order_is_decided_in_this_method": false, "net_moment_μB_per_formula_unit": 0.54, "formation_energy_with_spin_orbit_eV_per_atom": -0.729, "band_gap_with_spin_orbit_eV": 0.0, "states_at_fermi_level_with_spin_orbit_per_eV_per_atom": 0.37, "dimensions_of_bonding": 3, "is_polar": false, "nearest_neighbours_Å": {"Sr–N": 2.52, "Sn–Sn": 3.47}, "neighbours": {"Sr1": "2 N at 2.61 Å (178° apart), 8 Sr (2 at 3.60, 2 at 3.65 and 4 at 3.70 Å) and 4 Sn (2 at 3.69 and 2 at 3.74 Å)", "Sr2": "1 N at 2.52 Å, 6 Sn (2 at 3.55 and 4 at 3.70 Å) and 6 Sr (2 at 3.60, 2 at 3.63 and 2 at 3.65 Å)", "Sn": "2 Sn at 3.47 Å and 10 Sr at 3.55 to 3.74 Å", "N": "6 Sr (2 at 2.52 and 4 at 2.61 Å) [NSr₆ octahedron]"}, "lowest_mixture_of_other_formulas": [{"formula": "Sr7Sn3N2", "space_group": "Pmna", "share_of_atoms": 0.857, "formation_energy_eV_per_atom": -0.811, "structure_is_from": "OQMD"}, {"formula": "SrSn", "space_group": "Cmcm", "share_of_atoms": 0.143, "formation_energy_eV_per_atom": -0.795, "structure_is_from": "the Materials Project"}], "energy_above_that_mixture_meV_per_atom": 81}, "notes_on_the_results": {"notes": ["The magnetic order is undecided, since a rougher run with opposed spins, which are slight within the atomic spheres, ended near or below parallel spins and wasn't followed up. DFT often gives a metal weak moments that the real one lacks, so this one's may not be real."]}, "run_times": {"relaxation_and_ground_state": ["The learned potential PET-MAD, first guess at the structure, which DFT may not use (14 atoms): 12 s on 4 vCPUs (Intel Xeon).", "r²SCAN single point, 7 runs (14 atoms): from 12 s (100 k-points, light settings) to 2.0 min (100 k-points, spin-polarised, light settings) on 4 vCPUs (AMD EPYC), summing to 4.5 min.", "r²SCAN single point, 5 runs (spin-polarised): from 13 s (14 atoms, 100 k-points, light settings) to 51 s (28 atoms, 64 k-points, light settings) on 16 vCPUs (AMD EPYC), summing to 2.1 min.", "r²SCAN relaxation (14 atoms, 100 k-points, spin-polarised, 5 steps): 19 s on 16 vCPUs (AMD EPYC).", "r²SCAN single point with band energies (14 atoms, 256 k-points, bands at 91 k-points, spin-polarised): 35 s on 16 vCPUs (AMD EPYC).", "r²SCAN single point with density of states (14 atoms, 49 k-points, 392-point k-mesh for the density of states, spin-polarised): 20 s on 16 vCPUs (AMD EPYC).", "r²SCAN+SOC single point with density of states (14 atoms, 49 k-points, 392-point k-mesh for the density of states): 44 s on 16 vCPUs (AMD EPYC).", "Together these used 84 vCPU-minutes."]}}